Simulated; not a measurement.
{"series": "Crystals in I4/mmm with 2+2 In and 1 X in the primitive cell: Hall coefficients", "what_changes": "the element X, and at times its site or the structure's type", "about": "These values are gathered from the members' own records, and the series may have further members that aren't given here. A pair of members is compared in the methods that have both. The methods disagree on it if two put it in opposite orders, each by more than any stated margin, and it's otherwise too close to tell if one is within that margin. Signs are counted likewise. A percentage is null where the mean size is within the margin. Agreement between methods doesn't show that they're right.", "quantities": [{"quantity": "the mean weak-field Hall coefficient at 295 K, for equal mean free paths, in 1e-10 m³/C", "methods_and_checks": ["Plane-wave PAW DFT, on perfect crystals at zero pressure, some of which may really be disordered, or stable only at another pressure or temperature. The main method is r²SCAN. Every method takes the main one's 0 K lattice. The transport is semiclassical, and the scattering isn't calculated: all states are assumed to have equal paths. The mean is a third of the Hall tensor's trace, and is negative for electrons. Our Hall coefficients missed their lab check, which was fixed beforehand for equal paths. In 15 nonmagnetic compounds at room temperature, two of them silicides and none an aluminide, the main method's differed from the measured ones by a median 59%, with one sign wrong, and 5 of 14 elements' signs were wrong too. For equal times the compounds' differed by 57%, with no sign wrong. With the phonons' own scattering they differed by 39%, with no sign wrong, in the 14 that gave a value. Most of the measurements are of films or were read off figures, and three doubtful ones were left out. Other studies of three of our worst misses, which we looked for only afterwards, differ from those used by up to tenfold and lie nearer to ours, so these figures may overstate our errors up to twofold."], "members": [{"member": "KIn4 (I4/mmm)", "note": "The mean Hall coefficient's sign depends on the scattering: r²SCAN's for equal paths is the opposite of that for equal times, and so may be wrong. In r²SCAN its bands' parts of the mean Hall coefficient for equal paths nearly cancel, so unequal scattering could change even its sign. In r²SCAN its ρλ differs 3.5-fold between directions, so a polycrystal's Hall coefficient can lie far from this mean.", "r²SCAN": 2.0, "PBEsol": 2.26, "LAK": 1.68, "HSE06": 1.64, "r²SCAN with spin–orbit coupling": 2.46}, {"member": "RbIn4 (I4/mmm)", "note": "For a field along at least one axis, the Hall coefficient's sign depends on the scattering. In r²SCAN its bands' parts of the mean Hall coefficient for equal paths nearly cancel, so unequal scattering could change even its sign. In r²SCAN its ρλ differs 2.9-fold between directions, so a polycrystal's Hall coefficient can lie far from this mean.", "r²SCAN": 2.41, "PBEsol": 3.54, "LAK": 2.52, "HSE06": 1.52, "r²SCAN with spin–orbit coupling": 2.92}, {"member": "SrIn4 (I4/mmm)", "note": "In r²SCAN its bands' parts of the mean Hall coefficient for equal paths nearly cancel, so unequal scattering could change even its sign. In r²SCAN its ρλ differs 2.9-fold between directions, so a polycrystal's Hall coefficient can lie far from this mean.", "r²SCAN": 8.52, "PBEsol": 1.92, "LAK": 9.22, "HSE06": 7.21, "r²SCAN with spin–orbit coupling": 10.7}], "agreement": {"margin": 0.05, "all methods": {"on_each_member's_sign": {"agree": 3, "disagree": 0}, "on_each_pair's_order": {"agree": 0, "disagree": 3}}, "PBEsol against r²SCAN": {"on_each_member's_sign": {"agree": 3, "disagree": 0}, "on_each_pair's_order": {"agree": 1, "disagree": 2}, "mean_difference": -1.74, "mean_absolute_difference_as_percent_of_the_mean_size": 61.8, "mean_absolute_difference_in_changes_between_members_as_percent_of_their_mean_size": 118.6}, "LAK against r²SCAN": {"on_each_member's_sign": {"agree": 3, "disagree": 0}, "on_each_pair's_order": {"agree": 3, "disagree": 0}, "mean_difference": 0.163, "mean_absolute_difference_as_percent_of_the_mean_size": 8.7, "mean_absolute_difference_in_changes_between_members_as_percent_of_their_mean_size": 15.6}, "HSE06 against r²SCAN": {"on_each_member's_sign": {"agree": 3, "disagree": 0}, "on_each_pair's_order": {"agree": 2, "disagree": 1}, "mean_difference": -0.853, "mean_absolute_difference_as_percent_of_the_mean_size": 19.8, "mean_absolute_difference_in_changes_between_members_as_percent_of_their_mean_size": 14.6}, "r²SCAN with spin–orbit coupling against r²SCAN": {"on_each_member's_sign": {"agree": 3, "disagree": 0}, "on_each_pair's_order": {"agree": 3, "disagree": 0}, "mean_difference": 1.05, "mean_absolute_difference_as_percent_of_the_mean_size": 24.4, "mean_absolute_difference_in_changes_between_members_as_percent_of_their_mean_size": 26.4}}}, {"quantity": "the mean weak-field Hall coefficient at 295 K, for equal relaxation times, in 1e-10 m³/C", "methods_and_checks": ["Plane-wave PAW DFT, on perfect crystals at zero pressure, some of which may really be disordered, or stable only at another pressure or temperature. The main method is r²SCAN. Every method takes the main one's 0 K lattice. The transport is semiclassical, and the scattering isn't calculated: all states are assumed to have equal times. The mean is a third of the Hall tensor's trace, and is negative for electrons. Our Hall coefficients missed their lab check, which was fixed beforehand for equal paths. In 15 nonmagnetic compounds at room temperature, two of them silicides and none an aluminide, the main method's differed from the measured ones by a median 59%, with one sign wrong, and 5 of 14 elements' signs were wrong too. For equal times the compounds' differed by 57%, with no sign wrong. With the phonons' own scattering they differed by 39%, with no sign wrong, in the 14 that gave a value. Most of the measurements are of films or were read off figures, and three doubtful ones were left out. Other studies of three of our worst misses, which we looked for only afterwards, differ from those used by up to tenfold and lie nearer to ours, so these figures may overstate our errors up to twofold."], "members": [{"member": "KIn4 (I4/mmm)", "note": "The mean Hall coefficient's sign depends on the scattering: r²SCAN's for equal paths is the opposite of that for equal times, and so may be wrong. In r²SCAN its bands' parts of the mean Hall coefficient for equal paths nearly cancel, so unequal scattering could change even its sign. In r²SCAN its ρλ differs 3.5-fold between directions, so a polycrystal's Hall coefficient can lie far from this mean.", "r²SCAN": -0.633, "PBEsol": -0.165, "LAK": -0.769, "HSE06": -0.714, "r²SCAN with spin–orbit coupling": -0.032}, {"member": "RbIn4 (I4/mmm)", "note": "For a field along at least one axis, the Hall coefficient's sign depends on the scattering. In r²SCAN its bands' parts of the mean Hall coefficient for equal paths nearly cancel, so unequal scattering could change even its sign. In r²SCAN its ρλ differs 2.9-fold between directions, so a polycrystal's Hall coefficient can lie far from this mean.", "r²SCAN": 0.052, "PBEsol": 2.2, "LAK": -0.327, "HSE06": -0.549, "r²SCAN with spin–orbit coupling": 1.67}, {"member": "SrIn4 (I4/mmm)", "note": "In r²SCAN its bands' parts of the mean Hall coefficient for equal paths nearly cancel, so unequal scattering could change even its sign. In r²SCAN its ρλ differs 2.9-fold between directions, so a polycrystal's Hall coefficient can lie far from this mean.", "r²SCAN": 4.26, "PBEsol": 1.66, "LAK": 4.48, "HSE06": 3.98, "r²SCAN with spin–orbit coupling": 5.1}], "agreement": {"margin": 0.05, "all methods": {"on_each_member's_sign": {"agree": 1, "disagree": 1, "too_close_to_tell": 1}, "on_each_pair's_order": {"agree": 2, "disagree": 1}}, "PBEsol against r²SCAN": {"on_each_member's_sign": {"agree": 3, "disagree": 0}, "on_each_pair's_order": {"agree": 2, "disagree": 1}, "mean_difference": 0.00533, "mean_absolute_difference_as_percent_of_the_mean_size": 105.5, "mean_absolute_difference_in_changes_between_members_as_percent_of_their_mean_size": 97.0}, "LAK against r²SCAN": {"on_each_member's_sign": {"agree": 2, "disagree": 1}, "on_each_pair's_order": {"agree": 3, "disagree": 0}, "mean_difference": -0.0983, "mean_absolute_difference_as_percent_of_the_mean_size": 14.9, "mean_absolute_difference_in_changes_between_members_as_percent_of_their_mean_size": 12.2}, "HSE06 against r²SCAN": {"on_each_member's_sign": {"agree": 2, "disagree": 1}, "on_each_pair's_order": {"agree": 3, "disagree": 0}, "mean_difference": -0.321, "mean_absolute_difference_as_percent_of_the_mean_size": 19.5, "mean_absolute_difference_in_changes_between_members_as_percent_of_their_mean_size": 10.6}, "r²SCAN with spin–orbit coupling against r²SCAN": {"on_each_member's_sign": {"agree": 2, "disagree": 0, "too_close_to_tell": 1}, "on_each_pair's_order": {"agree": 3, "disagree": 0}, "mean_difference": 1.02, "mean_absolute_difference_as_percent_of_the_mean_size": 61.9, "mean_absolute_difference_in_changes_between_members_as_percent_of_their_mean_size": 20.8}}}, {"quantity": "the transverse magnetoresistance at 295 K, in 10 T and for a path of 10 nm, in %", "methods_and_checks": ["Plane-wave PAW DFT, on perfect crystals at zero pressure, some of which may really be disordered, or stable only at another pressure or temperature. The main method is r²SCAN. Every method takes the main one's 0 K lattice. The transport is semiclassical, and the scattering isn't calculated: all states are assumed to have equal paths. It's a mean over three axes at right angles, and has no lab check."], "members": [{"member": "KIn4 (I4/mmm)", "r²SCAN": 3.3, "PBEsol": 3.7, "LAK": 3.1, "HSE06": 3.2, "r²SCAN with spin–orbit coupling": 3.1}, {"member": "RbIn4 (I4/mmm)", "r²SCAN": 3.6, "PBEsol": 4.0, "LAK": 3.3, "HSE06": 3.4, "r²SCAN with spin–orbit coupling": 3.2}, {"member": "SrIn4 (I4/mmm)", "r²SCAN": 6.1, "PBEsol": 6.2, "LAK": 5.4, "HSE06": 6.0, "r²SCAN with spin–orbit coupling": 5.6}], "agreement": {"margin": 0.01, "all methods": {"on_each_member's_sign": {"agree": 3, "disagree": 0}, "on_each_pair's_order": {"agree": 3, "disagree": 0}}, "PBEsol against r²SCAN": {"on_each_member's_sign": {"agree": 3, "disagree": 0}, "on_each_pair's_order": {"agree": 3, "disagree": 0}, "mean_difference": 0.3, "mean_absolute_difference_as_percent_of_the_mean_size": 6.9, "mean_absolute_difference_in_changes_between_members_as_percent_of_their_mean_size": 10.7}, "LAK against r²SCAN": {"on_each_member's_sign": {"agree": 3, "disagree": 0}, "on_each_pair's_order": {"agree": 3, "disagree": 0}, "mean_difference": -0.4, "mean_absolute_difference_as_percent_of_the_mean_size": 9.2, "mean_absolute_difference_in_changes_between_members_as_percent_of_their_mean_size": 17.9}, "HSE06 against r²SCAN": {"on_each_member's_sign": {"agree": 3, "disagree": 0}, "on_each_pair's_order": {"agree": 3, "disagree": 0}, "mean_difference": -0.133, "mean_absolute_difference_as_percent_of_the_mean_size": 3.1, "mean_absolute_difference_in_changes_between_members_as_percent_of_their_mean_size": 3.6}, "r²SCAN with spin–orbit coupling against r²SCAN": {"on_each_member's_sign": {"agree": 3, "disagree": 0}, "on_each_pair's_order": {"agree": 3, "disagree": 0}, "mean_difference": -0.367, "mean_absolute_difference_as_percent_of_the_mean_size": 8.5, "mean_absolute_difference_in_changes_between_members_as_percent_of_their_mean_size": 10.7}}}]}